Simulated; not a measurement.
{"formula": "Lu(IO3)3", "space_group": "P2_1/c", "property": "orbital make-up of the electronic states", "method": {"name": "r²SCAN, with Löwdin's projections of the states", "program": "our DFT code", "known_error": "In our tests on 61 crystals, our DFT code and VASP agreed within 0.05 eV on a centre and 1 point on a share nine times in ten, but another choice of orbitals often changes a share by 10 to 60% of itself, and typically moves a centre by 0.1 eV, or by 0.3 for an early metal's d and 0.7 for a metal's p."}, "notes": ["Our DFT code projects the states on free atoms' orbitals, made orthogonal by Löwdin's method, and our own script averages over energy, so counts and shares are approximate.", "A shell's centre is the mean energy of the middle 80% of its filled states, over all its element's atoms, and its marks are the means around their 10% and 90% points. Its count includes its share of the bonds, so a formally empty shell has one too.", "What a shell has below the lowest energy that is counted, as in the 2s bands of N, O and F, is left out, so its count can be short.", "Energies are from the valence-band top, and states are counted down to −12 eV. A shell may have gaps between its marks, so its centre is a mean and needn't be a level. Weight in a distant band can pull a mark far out, and the centre too.", "The shares of the highest filled and the lowest empty state are means over any states that are degenerate with them. Those within 0.3 eV can differ, since a flatter band nearby can outweigh that state.", "The rest of the states lies in shells that aren't named, such as most elements' outer s, or in no orbital, as between the atoms. Most metals' empty p shells aren't projected on, so their neighbours' counts and shares take in part of that weight.", "The d shell of Lu is wide enough to take in part of the neighbours' states, so its weight in the filled states can be too high.", "r²SCAN puts Lu's filled 4f levels too high, so their centre is too shallow.", "These states are calculated without spin–orbit coupling, which would split I 5p and Lu 4f.", "The remaining notes are on the crystal's structure and ground state.", "The gap in r²SCAN is typically 20 to 30% too narrow, by our tests.", "With spin–orbit coupling a gap in r²SCAN is usually too narrow, so it needn't be nearer the real one than the gap without."], "caution": "The crystal's structure or ground state is in some doubt; see the notes after the results.", "structure": {"cell": {"a": 8.665, "b": 6.14, "c": 16.373, "beta": 114.81}, "sites": [["Lu", "4e", 0.1501, 0.2296, 0.1099], ["I", "4e", 0.0742, 0.206, 0.3581], ["I", "4e", 0.3497, 0.6536, 0.5185], ["I", "4e", 0.4155, 0.5885, 0.801], ["O", "4e", 0.0665, 0.0282, 0.6855], ["O", "4e", 0.0916, 0.585, 0.6698], ["O", "4e", 0.1204, 0.6689, 0.4773], ["O", "4e", 0.1236, 0.1566, 0.4744], ["O", "4e", 0.3459, 0.1838, 0.2577], ["O", "4e", 0.3422, 0.5755, 0.8896], ["O", "4e", 0.346, 0.0502, 0.9359], ["O", "4e", 0.3622, 0.0124, 0.6365], ["O", "4e", 0.3715, 0.0262, 0.1117]], "relaxed_in": "r²SCAN", "starting_structure": "a calculated one from the Materials Project"}, "values": {"filled_shells": {"Lu 5d": {"electrons_per_atom": 1.2, "centre_eV": -3.25, "lower_mark_eV": -6.8, "upper_mark_eV": -1.0}, "Lu 4f": {"electrons_per_atom": 14.0, "centre_eV": -1.81, "lower_mark_eV": -2.1, "upper_mark_eV": -1.3}, "I 5p": {"electrons_per_atom": 2.2, "centre_eV": -4.91, "lower_mark_eV": -6.9, "upper_mark_eV": -2.0}, "O 2p": {"electrons_per_atom": 4.9, "centre_eV": -2.16, "lower_mark_eV": -5.5, "upper_mark_eV": -0.4}}, "shares_within_0.3_eV_of_the_valence_band_top_percent": {"O 2p": 85, "I 5p": 5, "Lu 4f": 2, "Lu 5d": 1, "the rest": 8}, "shares_within_0.3_eV_of_the_conduction_band_bottom_percent": {"I 5p": 54, "O 2p": 28, "Lu 5d": 4, "the rest": 15}, "shares_of_the_highest_filled_state_percent": {"O 2p": 86, "I 5p": 5, "Lu 4f": 2, "the rest": 7}, "shares_of_the_lowest_empty_state_percent": {"I 5p": 52, "O 2p": 26, "Lu 5d": 6, "the rest": 16}}, "ground_state": {"method": "r²SCAN", "program": "our DFT code", "energy_above_hull_meV_per_atom": 0, "magnetic_order": "none"}, "notes_on_the_results": {"notes": ["The remaining notes are on the crystal's structure and ground state.", "The ground state's band edges weren't searched for again with spin–orbit coupling, so its gap with that may be too wide."]}, "run_times": {"this_property": ["Our DFT code, r²SCAN single point with density of states (52 atoms, 36 k-points, 252-point k-mesh for the density of states): 2.9 min on 16 vCPUs (AMD EPYC)."]}}